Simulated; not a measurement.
{"formula": "HfPtCuZn", "space_group": "F-43m", "property": "orbital make-up of the electronic states", "method": {"name": "r²SCAN, with Löwdin's projections of the states", "program": "our DFT code", "known_error": "In our tests on 61 crystals, our DFT code and VASP agreed within 0.05 eV on a centre and 1 point on a share nine times in ten, but another choice of orbitals often changes a share by 10 to 60% of itself, and typically moves a centre by 0.1 eV, or by 0.3 for an early metal's d and 0.7 for a metal's p."}, "notes": ["Our DFT code projects the states on free atoms' orbitals, made orthogonal by Löwdin's method, and our own script averages over energy, so counts and shares are approximate.", "A shell's centre is the mean energy of the middle 80% of its filled states, over all its element's atoms, and its marks are the means around their 10% and 90% points. Its count includes its share of the bonds, so a formally empty shell has one too.", "In our tests against measurement (in arXiv:1505.05245 and arXiv:2007.11150), r²SCAN put the d states of Zn and Cd 1.6 to 3.2 eV too high.", "Energies are from the Fermi level, and states are counted down to −12 eV, or −17 for Hf 5d and Zn 3d. A shell may have gaps between its marks, so its centre is a mean and needn't be a level. Weight in a distant band can pull a mark far out, and the centre too.", "Densities of states are of both spins, and are converged to about 5%, except beside narrow peaks and in dips. Those at the Fermi level are averaged over about 0.1 eV, so beside a steep edge they take in its tail.", "The rest of the states lies in shells that aren't named, such as most elements' outer s, or in no orbital, as between the atoms. Most metals' empty p shells aren't projected on, so their neighbours' counts and shares take in part of that weight.", "These states are calculated without spin–orbit coupling, which would split Hf 5d and Pt 5d."], "values": {"filled_shells": {"Hf 5d": {"electrons_per_atom": 3.4, "centre_eV": -3.0, "lower_mark_eV": -6.2, "upper_mark_eV": -0.3}, "Pt 5d": {"electrons_per_atom": 9.0, "centre_eV": -4.0, "lower_mark_eV": -5.7, "upper_mark_eV": -2.4}, "Cu 3d": {"electrons_per_atom": 9.7, "centre_eV": -3.36, "lower_mark_eV": -4.4, "upper_mark_eV": -2.5}, "Zn 3d": {"electrons_per_atom": 10.0, "centre_eV": -7.36, "lower_mark_eV": -7.5, "upper_mark_eV": -6.7}}, "states_at_the_fermi_level_per_eV_per_atom": 0.5, "mean_states_per_eV_per_atom_in_ranges_from_the_fermi_level": {"−1.5 to 0 eV": 0.48, "−0.3 to 0 eV": 0.48, "0 to 0.3 eV": 0.55, "0 to 1.5 eV": 0.29}, "shares_at_the_fermi_level_percent": {"Hf 5d": 55, "Pt 5d": 11, "Cu 3d": 9, "Zn 3d": 1, "the rest": 24}, "states_at_the_fermi_level_per_eV_per_atom_of_its_element": {"Hf 5d": 1.1, "Pt 5d": 0.23, "Cu 3d": 0.17, "Zn 3d": 0.01}}, "structure": {"cell": {"a": 6.277}, "sites": [["Hf", "4a", 0, 0, 0], ["Pt", "4c", 0.25, 0.25, 0.25], ["Cu", "4d", 0.75, 0.75, 0.75], ["Zn", "4b", 0.5, 0.5, 0.5]], "relaxed_in": "r²SCAN", "starting_structure": "a calculated one from the Open Quantum Materials Database"}, "ground_state": {"method": "r²SCAN", "program": "our DFT code", "energy_above_hull_meV_per_atom": 88, "magnetic_order": "none"}, "notes_on_the_results": {"notes": ["Within 1.5 eV of the Fermi level the density of states, per eV and atom and averaged over about 0.1 eV, is highest (0.58) at −0.70 eV. It stays above half of that from −1.68 to +0.53 eV, which reaches beyond those 1.5 eV. Within 1.5 eV of the Fermi level it is lowest (0.13) at +0.80 eV."]}, "run_times": {"this_property": ["Our DFT code, r²SCAN single point with density of states (4 atoms, 10×10×10 k-mesh, 18×18×18 k-mesh for the density of states): 18 s on 4 vCPUs (AMD EPYC)."]}}